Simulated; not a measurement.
{"formula": "YbZr2H7", "space_group": "I4mm", "property": "relaxed structure and formation energy", "method": {"name": "r²SCAN", "program": "dft", "known_error": "On compounds other than oxides and halides in our tests, it missed measured formation enthalpies by 0.06 eV per atom and volumes by 1.6% on average. Its competing phases and elements may have used any of our builds. Put on one zero, their energies agreed within 0.13 meV per atom in nine of ten, but about one magnetic run in fifty ended in another state."}, "notes": ["The hull is built from a list of measured and predicted phases of these elements, in the same method. Most of those were relaxed by a learned potential and then loosely by DFT, which in a few left the potential's cell as it was.", "In our tests the cohesive energies of 22 transition metals missed by 0.4 eV per atom on average, and a compound carries its elements' errors in proportion.", "The states at the Fermi level are averaged over about 0.1 eV.", "The formation energy leaves out zero-point energy, which matters with so much hydrogen.", "A label such as Zr1 counts that element's sites, in the structure's order.", "The formation energy is relative to fcc Yb, ω-Zr (lower in r²SCAN than its usual form) and H₂ molecules.", "Our list of phases has no other structure of this formula, so none was compared.", "r²SCAN binds trivalent Yb too weakly, by about 0.6 eV for each Yb atom beyond its usual error, and divalent YbCl₂ by 0.4, in our tests against measurement. It also puts Yb's filled 4f levels too high, which narrows the gap of a compound of divalent Yb or closes it."], "values": {"formation_energy_eV_per_atom": -0.64, "energy_above_hull_meV_per_atom": 0, "cohesive_energy_eV_per_atom": 3.61, "band_gap_eV": 0.0, "states_at_fermi_level_per_eV_per_atom": 0.1, "unenhanced_sommerfeld_coefficient_mJ_per_K2_per_mol_of_atoms": 0.23, "density_g_per_cm3": 6.77, "volume_Å3_per_atom": 8.9, "magnetic_order": "none", "formation_energy_with_spin_orbit_eV_per_atom": -0.639, "band_gap_with_spin_orbit_eV": 0.0, "states_at_fermi_level_with_spin_orbit_per_eV_per_atom": null, "dimensions_of_bonding": 3, "is_polar": true, "nearest_neighbours_Å": {"Zr–H": 2.0, "H–H": 2.09, "Yb–H": 2.26}, "neighbours": {"Yb": "12 H (4 at 2.26, 4 at 2.27 and 4 at 2.44 Å), 4 Yb at 3.43 Å and 8 Zr (4 at 3.50 and 4 at 3.58 Å) [YbH₁₂ cuboctahedron]", "Zr1": "8 H (4 at 2.07 and 4 at 2.08 Å), 8 Zr at 3.43 Å and 4 Yb at 3.58 Å [ZrH₈ cube]", "Zr2": "9 H (4 at 2.00, 4 at 2.11 and 1 at 2.24 Å), 8 Zr at 3.43 Å and 4 Yb at 3.50 Å", "H1": "4 H at 2.09 Å, 1 Zr at 2.24 Å and 4 Yb at 2.44 Å", "H2 and H4": "2 Zr at 2.00 to 2.07 Å and 2 Yb at 2.26 to 2.27 Å", "H3": "4 Zr (2 at 2.08 and 2 at 2.11 Å)"}, "lowest_mixture_of_other_formulas": [{"formula": "ZrH2", "space_group": "I4/mmm", "share_of_atoms": 0.6, "formation_energy_eV_per_atom": -0.633, "structure_is_from": "the Materials Project"}, {"formula": "Yb2H5", "space_group": "I4_1/amd", "share_of_atoms": 0.35, "formation_energy_eV_per_atom": -0.674, "structure_is_by_analogy": true}, {"formula": "H2", "share_of_atoms": 0.05}], "energy_above_that_mixture_meV_per_atom": -24}, "structure": {"cell": {"a": 3.425, "c": 15.163}, "sites": [["Yb", "2a", 0, 0, 0], ["Zr", "2a", 0, 0, 0.3265], ["Zr", "2a", 0, 0, 0.6667], ["H", "2a", 0, 0, 0.5193], ["H", "4b", 0, 0.5, 0.0987], ["H", "4b", 0, 0.5, 0.2481], ["H", "4b", 0, 0.5, 0.4032]], "relaxed_in": "r²SCAN", "before_relaxation": {"source": "a guess, made by putting other elements into another crystal's structure, and relaxing or resizing it with learned potentials", "space_group": "I4mm", "cell": {"a": 3.441, "c": 14.846}, "sites": [["Yb", "2a", 0, 0, 0], ["Zr", "2a", 0, 0, 0.3284], ["Zr", "2a", 0, 0, 0.6686], ["H", "2a", 0, 0, 0.5076], ["H", "4b", 0, 0.5, 0.0983], ["H", "4b", 0, 0.5, 0.2493], ["H", "4b", 0, 0.5, 0.4026]]}}, "notes_on_the_results": {"notes": ["DFT reaches this structure both by itself and after a learned potential has taken the relaxation's first steps. No distortion of lower symmetry was looked for, except any that an order of spins or orbitals brings, so the crystal may be unstable against one.", "The values with spin–orbit coupling rest on a further run, with no atom moved. All the others leave it out. The states vary steeply with energy near the Fermi level, so their average can be far from the density at that level itself.", "Through its 12 H, Yb shares faces with 4 Yb and 4 Zr, edges with 4 Zr, and corners with 4 Yb. Through its 8 H, Zr1 shares edges with 4 Yb and 8 Zr. Through its 9 H, Zr2 shares faces with 4 Yb, and edges with 8 Zr.", "No lower state came from starting with parallel or opposed spins."]}, "run_times": {"relaxation_and_ground_state": ["The learned potential PET-MAD, first guess at the structure, which DFT may not use (10 atoms): 14 s on 4 vCPUs (AMD EPYC).", "r²SCAN single point, 9 runs: from 4 s (10 atoms, 400 k-points, light settings) to 11 s (20 atoms, 200 k-points, spin-polarised, light settings) on 4 vCPUs (AMD EPYC), summing to 54 s.", "r²SCAN single point, 2 runs (20 atoms, spin-polarised, light settings): 15 s (200 k-points) and 58 s (288 k-points) on 16 vCPUs (Intel Xeon).", "r²SCAN relaxation, 2 runs (10 atoms): 7 s (512 k-points, 7 steps) and 11 s (1,125 k-points, 6 steps) on 16 vCPUs (Intel Xeon).", "r²SCAN relaxation (10 atoms, 243 k-points, 5 steps): 6 s on 4 vCPUs (AMD EPYC).", "r²SCAN single point with band energies (10 atoms, 512 k-points, bands at 223 k-points): 15 s on 16 vCPUs (Intel Xeon).", "r²SCAN single point with density of states (10 atoms, 243 k-points, 1,944-point k-mesh for the density of states): 6 s on 4 vCPUs (AMD EPYC).", "r²SCAN+SOC single point with density of states (10 atoms, 243 k-points, 1,944-point k-mesh for the density of states): 13 s on 16 vCPUs (Intel Xeon).", "Together these used 37 vCPU-minutes."]}}